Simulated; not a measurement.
{"formula": "Fe0.25In0.75PO4", "space_group": "Cmcm", "property": "random alloy", "of": {"alloy": "Fe1-xInxPO4", "x": 0.75}, "method": {"name": "r²SCAN+U (U = 2.5 eV on Fe) on a special quasirandom cell of 96 atoms, at 0 K and without the entropy of mixing; the gap is HSE06's without spin–orbit coupling, from that cell's highest filled level to its lowest empty one", "program": "The DFT code, and icet 4.0 for the arrangement", "known_error": "In our tests on 44 magnetic insulators of 3d metals, HSE06 missed the measured gap, mostly an edge of absorption, by 0.7 eV on average, and was usually too wide."}, "notes": ["The gap is that of one small arrangement, whose outermost levels may lie on a few atoms, so it can differ in a larger cell.", "In our tests two codes' mixing energies differed by up to 1.3 meV per atom, which here would be 0.04 eV in the interaction parameter.", "r²SCAN+U can choose the wrong magnetic order for an end member, or give one to a crystal that really has none.", "The cell holds only 4 Fe atoms, so it is a rough stand-in for a random alloy.", "The distances are means over each shared site's 6 nearest atoms."], "values": {"band_gap_eV": 3.36, "mixing_energy_meV_per_atom": 4.6, "interaction_parameter_eV_per_shared_site": 0.147, "formation_energy_eV_per_atom": -2.308, "net_spin_moment_μB_per_atom": 0.0, "mean_sizes_of_spin_moments_in_atomic_spheres_μB": {"Fe": 4.0}, "density_g_per_cm3": 4.56, "volume_Å3_per_atom": 11.83, "volume_above_vegards_law_percent": 0.1, "mean_nearest_neighbour_distances_Å": {"Fe–O": 2.06, "In–O": 2.17}}, "structure": {"cell": {"a": 5.311, "b": 7.979, "c": 6.701}, "sites": [[{"Fe": 0.25, "In": 0.75}, "4a", 0, 0, 0], ["P", "4c", 0, 0.3515, 0.25], ["O", "8f", 0, 0.2506, 0.0588], ["O", "8g", 0.2398, 0.4658, 0.25]], "relaxed_in": "r²SCAN+U", "starting_structure": "one between the relaxed FePO4 and InPO4, both begun in the structure of FePO4, which is a calculated one from the Materials Project"}, "ground_state": {"method": "r²SCAN+U", "program": "dft", "energy_above_hull_meV_per_atom": 5}, "notes_on_the_results": {"notes": ["The cell's spins were started in the antiferromagnetic order that was found for FePO4. No other start was tried, so a lower state may exist, and a real alloy's spins may be disordered. The mixing energy is taken from each end member's own lowest state, which for InPO4 has no moments.", "The structure is the supercell's average, in FePO4's symmetry, and the atoms lie up to 0.14 Å from its sites. A learned potential took the relaxation's first steps, and DFT finished it.", "The formation energy is relative to tetragonal In, Fe's fitted energy, black P (measured enthalpies usually start from red P or else from white P, which lies higher) and O₂'s fitted energy.", "The FePO₄ on the hull lies 17 meV per atom below a measured form, which is in space group P3_121 (COD 1518115)."]}, "run_times": {"this_property": ["r²SCAN+U single point, 14 runs: from 3 s (12 atoms, 72 k-points, light settings) to 24 s (24 atoms, 42 k-points, spin-polarised, light settings) on 4 vCPUs, summing to 2.6 min.", "r²SCAN+U single point, 4 runs (spin-polarised): from 10 s (24 atoms, 64 k-points, light settings) to 13 s (12 atoms, 320 k-points) on 16 vCPUs (AMD EPYC), summing to 48 s.", "r²SCAN+U relaxation, 2 runs (12 atoms, 72 k-points, spin-polarised, 6 steps): 5 to 7 s each on 16 vCPUs (AMD EPYC).", "r²SCAN+U single point with band energies, 2 runs (12 atoms, 320 k-points, spin-polarised): 11 s (bands at 5 k-points) and 13 s (bands at 112 k-points) on 16 vCPUs (AMD EPYC).", "The learned potential PET-MAD, first guess at the structure, which DFT may not use (12 atoms): 14 s on 4 vCPUs (AMD EPYC).", "r²SCAN single point, 2 runs (12 atoms): 9 s (60 k-points, spin-polarised) and 11 s (288 k-points) on 4 vCPUs (AMD EPYC).", "r²SCAN relaxation (12 atoms, 60 k-points, 5 steps): 7 s on 4 vCPUs (AMD EPYC).", "r²SCAN single point with band energies (12 atoms, 288 k-points, bands at 91 k-points): 7 s on 16 vCPUs (AMD EPYC).", "r²SCAN single point with band energies (12 atoms, 288 k-points, bands at 8 k-points): 11 s on 4 vCPUs (AMD EPYC).", "The learned potential PET-OMat, relaxations of the shaken end members, with the choice of their supercell (96 atoms): 50 s on 4 vCPUs (AMD EPYC).", "icet and the learned potential PET-OMat, search for a special quasirandom structure, and its relaxation to start DFT from (96 atoms): 50 s on 4 vCPUs (AMD EPYC).", "r²SCAN+U relaxation (96 atoms, 12 k-points, spin-polarised, 5 steps): 2.0 min on 16 vCPUs (AMD EPYC).", "r²SCAN+U single point (96 atoms, 48 k-points, spin-polarised): 3.7 min on 16 vCPUs (AMD EPYC).", "r²SCAN+U single point with band energies, 2 runs (96 atoms, 48 k-points, spin-polarised): 4.3 min (bands at 7 k-points) and 9.2 min (bands at 73 k-points) on 16 vCPUs (AMD EPYC).", "HSE06 single point (96 atoms, 8 k-points, spin-polarised): 10 min on 32 vCPUs (Intel Xeon).", "Together these used 11 vCPU-hours.", "Its runs, timed or not, include those on its pure end members."]}}